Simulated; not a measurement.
{"material": "YPt₂ on diamond(110)", "family": "contacts to diamond", "design": {"semiconductor": "diamond", "face": "(110)", "contact": "YPt2", "termination": null}, "name": "YPt₂ on diamond(110)", "semiconductor": "diamond", "semiconductor_face": "(110)", "contact": "YPt2", "contact_structure": "relaxed from COD 2310882", "contact_space_group": "Fd-3m", "spin": "none, so any magnetic order is left out", "terminating_element": null, "segregated_element": null, "method": "Periodic cells of alternating semiconductor and contact, each with two interfaces and its own orientation of the contact, which takes the strain. The learned potential PET-MAD chose each cell's endings and arrangement. Our DFT code then relaxed all but the semiconductor's middle in r²SCAN (PAW, 480 eV). A barrier joins r²SCAN's Fermi level to the bulk's HSE06 band edges through the electrostatic potential in that middle, with spin–orbit coupling in the valence edge. It and the interface energy are means of the cell's two interfaces. The interface energy is against the bulk semiconductor and the strained contact, whose strain energy is the learned potential's, at the chemical potentials given, which are in the middle of any range that is left free, and against the pure element for any added atoms. That with no reservoir has each cell at the potentials that favour it least, of those that the two crystals allow. A relaxation has settled once its forces are under 0.12 eV/Å and the next step promises under 0.03 eV, or once they are under 0.35 eV/Å and two steps have gained under 0.03 eV.", "check_against_measurements": {"summary": "This method failed its comparison with measurements on such contacts. Against published hole barriers of 38 contacts on bare or terminated diamond, it was 0.62 eV off (root mean square), and 0.31 eV too high on average. The difference between two contacts or terminations was 0.66 eV off, which ties with the 0.67 eV of predicting none. Compounds and interface energies are unchecked. That comparison came before terminated faces were made to keep their order, and a rerun of most of those cases was no better. The calculated gap is 5.30 eV, against a measured 5.47 (as quoted by Baumann and Nemanich, Journal of Applied Physics 83, 2072, 1998). So these values are this method's, and aren't known to be a real contact's.", "properties": {}}, "notes": ["every interface is clean and at 0 K; the search lets the outer 3 to 4 Å of each crystal mix, which for a reactive metal can take up most or all of the contact, as that may be only 11 Å thick", "the search is short and can miss the lowest arrangement, and the barriers have no image lowering or band bending", "the k-mesh is shifted to leave out the zone's centre, so states at a band's very edge aren't sampled; a negative barrier means that the Fermi level lies in the band, and its size is rough", "VASP supplied the band edges' small steps from the k-mesh to the true extrema, and the spin–orbit shift"], "electron_barrier_eV": 4.09, "hole_barrier_eV": 1.21, "hse06_band_gap_eV": 5.3, "interface_energy_J_per_m2": 4.34, "interface_energy_with_no_reservoir_J_per_m2": 4.53, "values_are": "means over the cells", "cells_without_a_result": 0, "barrier_standard_error_eV": 0.1, "barrier_standard_error_is": "from the 0.14 eV by which such a contact's cells usually scatter", "chemical_potentials_against_the_elements_eV": {"C": 0.0, "Y": -1.78, "Pt": -0.89}, "cells": [{"contact_face": "(100)", "contact_strains_percent": [-1.2, -6.9], "area_angstrom2": 53.8, "formula": "C168Pt30Y15", "electron_barrier_eV": 4.16, "hole_barrier_eV": 1.13, "interface_energy_J_per_m2": 4.3, "k_mesh": [4, 4, 1], "largest_force_eV_per_angstrom": 0.31, "relaxation_settled": true, "thickest_mixed_layer_angstrom": 0.0, "contact_atoms": 45, "contact_atoms_over_3.6_angstrom_from_the_semiconductors": 34, "structure_from_the_learned_potential": {"lattice_angstrom": [[0.0, 7.121, 0.0], [-7.553, 0.0, 0.0], [-1.127, -0.661, 34.199]], "species": ["Y", "Y", "Pt", "Pt", "Pt", "Pt", "Y", "Pt", "Y", "Pt", "Pt", "C", "C", "C", "C", "C", "C", "C", "C", "C", "C", "C", "C", "C", "C", "C", "C", "C", "C", "C", "C", "C", "C", "C", "C", "C", "C", "C", "C", "C", "C", "C", "C", "C", "C", "C", "C", "C", "C", "C", "C", "C", "C", "C", "C", "C", "C", "C", "C", "C", "C", "C", "C", "C", "C", "C", "C", "C", "C", "C", "C", "C", "C", "C", "C", "C", "C", "C", "C", "C", "C", "C", "C", "C", "C", "C", "C", "C", "C", "C", "C", "C", "C", "C", "C", "C", "C", "C", "C", "C", "C", "C", "C", "C", "C", "C", "C", "C", "C", "C", "C", "C", "C", "C", "C", "C", "C", "C", "C", "C", "C", "C", "C", "C", "C", "C", "C", "C", "C", "C", "C", "C", "C", "C", "C", "C", "C", "C", "C", "C", "C", "C", "C", "C", "C", "C", "C", "C", "C", "C", "C", "C", "C", "C", "C", "C", "C", "C", "C", "C", "C", "C", "C", "C", "C", "C", "C", "C", "C", "C", "C", "C", "C", "C", "C", "C", "C", "C", "C", "Pt", "Pt", "Y", "Y", "Pt", "Y", "Pt", "Pt", "Pt", "Y", "Y", "Pt", "Pt", "Pt", "Pt", "Pt", "Y", "Y", "Pt", "Pt", "Pt", "Pt", "Y", "Y", "Pt", "Pt", "Pt", "Pt", "Y", "Y", "Pt", "Pt", "Pt", "Pt"], "cartesian_positions_angstrom": [[-1.525, 4.612, -12.698], [-5.407, 1.095, -12.601], [-6.331, 3.782, -12.071], [-2.387, 0.097, -11.845], [-4.34, 5.446, -11.858], [-0.607, 1.976, -11.714], [-3.356, 2.841, -10.279], [-4.439, 0.245, -10.106], [-7.043, 5.858, -10.074], [-2.544, 5.579, -9.741], [-6.318, 2.317, -9.728], [-1.307, 4.384, -8.243], [-7.497, 3.624, -8.229], [-5.088, 3.613, -8.236], [-3.718, 4.374, -8.19], [-6.297, 4.493, -8.171], [-2.49, 0.006, -8.134], [-2.516, 3.51, -8.15], [0.004, 0.08, -8.126], [-3.764, 0.817, -8.129], [-6.307, 0.92, -8.129], [-5.048, 0.085, -8.11], [-1.242, 0.755, -8.008], [-1.259, 1.811, -6.94], [-3.778, 5.335, -6.951], [-3.772, 1.808, -6.956], [-1.253, 5.328, -6.946], [-0.007, 2.682, -6.942], [-5.042, 6.2, -6.946], [-5.037, 2.679, -6.947], [-6.296, 5.361, -6.92], [-2.511, 2.651, -6.912], [-7.553, 6.208, -6.922], [-2.514, 6.189, -6.911], [-6.304, 1.822, -6.915], [-3.784, 0.889, -5.668], [-1.252, 4.447, -5.668], [0.0, 3.568, -5.668], [-5.039, -0.0, -5.668], [-3.774, 4.454, -5.668], [-5.028, 3.567, -5.672], [-6.292, 4.455, -5.664], [-2.518, 7.115, -5.66], [-2.515, 3.563, -5.655], [0.004, 7.112, -5.659], [-1.247, 0.877, -5.654], [-6.301, 0.904, -5.66], [-7.558, 2.67, -4.408], [-3.771, 1.781, -4.403], [-5.032, 2.669, -4.406], [-5.035, 6.23, -4.403], [-2.516, 2.672, -4.4], [-1.26, 5.344, -4.405], [-1.262, 1.782, -4.401], [-2.518, 6.233, -4.394], [-0.002, 6.232, -4.396], [-6.297, 1.785, -4.396], [-3.777, 5.345, -4.405], [-6.295, 5.344, -4.398], [0.0, 0.0, -3.147], [-1.259, 4.451, -3.147], [0.0, 3.561, -3.147], [-1.259, 0.89, -3.147], [-5.036, 0.0, -3.147], [-6.294, 4.451, -3.147], [-5.036, 3.561, -3.147], [-6.294, 0.89, -3.147], [-2.518, 0.0, -3.147], [-3.777, 4.451, -3.147], [-2.518, 3.561, -3.147], [-3.777, 0.89, -3.147], [-6.294, 1.78, -1.888], [0.0, 6.231, -1.888], [-6.294, 5.341, -1.888], [0.0, 2.67, -1.888], [-3.777, 1.78, -1.888], [-5.036, 6.231, -1.888], [-3.777, 5.341, -1.888], [-5.036, 2.67, -1.888], [-1.259, 1.78, -1.888], [-2.518, 6.231, -1.888], [-1.259, 5.341, -1.888], [-2.518, 2.67, -1.888], [-5.036, 3.561, -0.629], [-6.294, 0.89, -0.629], [-5.036, 0.0, -0.629], [-6.294, 4.451, -0.629], [-2.518, 3.561, -0.629], [-3.777, 0.89, -0.629], [-2.518, 0.0, -0.629], [-3.777, 4.451, -0.629], [0.0, 3.561, -0.629], [-1.259, 0.89, -0.629], [0.0, 0.0, -0.629], [-1.259, 4.451, -0.629], [-3.777, 5.341, 0.629], [-5.036, 2.67, 0.629], [-3.777, 1.78, 0.629], [-5.036, 6.231, 0.629], [-1.259, 5.341, 0.629], [-2.518, 2.67, 0.629], [-1.259, 1.78, 0.629], [-2.518, 6.231, 0.629], [-6.294, 5.341, 0.629], [-7.553, 2.67, 0.629], [-6.294, 1.78, 0.629], [-7.553, 6.231, 0.629], [-2.518, 0.0, 1.888], [-3.777, 4.451, 1.888], [-2.518, 3.561, 1.888], [-3.777, 0.89, 1.888], [0.0, 0.0, 1.888], [-1.259, 4.451, 1.888], [0.0, 3.561, 1.888], [-1.259, 0.89, 1.888], [-5.036, 0.0, 1.888], [-6.294, 4.451, 1.888], [-5.036, 3.561, 1.888], [-6.294, 0.89, 1.888], [-1.259, 1.78, 3.147], [-2.518, 6.231, 3.147], [-1.259, 5.341, 3.147], [-2.518, 2.67, 3.147], [-6.294, 1.78, 3.147], [-7.553, 6.231, 3.147], [-6.294, 5.341, 3.147], [-7.553, 2.67, 3.147], [-3.777, 1.78, 3.147], [-5.036, 6.231, 3.147], [-3.777, 5.341, 3.147], [-5.036, 2.67, 3.147], [0.012, 3.564, 4.397], [-3.779, 0.895, 4.407], [-2.521, 0.004, 4.402], [-2.518, 3.553, 4.403], [-1.262, 0.891, 4.395], [-1.259, 4.444, 4.403], [-6.295, 0.889, 4.402], [-7.555, 0.001, 4.406], [-6.285, 4.455, 4.401], [-5.036, -0.002, 4.413], [-3.774, 4.444, 4.414], [-5.034, 3.562, 4.406], [-7.547, 2.67, 5.644], [-1.25, 1.784, 5.642], [-2.526, 6.23, 5.664], [-6.292, 1.779, 5.655], [-2.516, 2.666, 5.661], [-1.256, 5.355, 5.666], [-5.028, 6.224, 5.677], [-3.772, 1.782, 5.679], [-3.778, 5.342, 5.673], [-6.289, 5.343, 5.667], [-5.03, 2.665, 5.679], [0.002, 6.223, 5.671], [-2.514, 3.594, 6.908], [-2.51, 0.012, 6.926], [0.009, 3.58, 6.902], [-1.256, 0.871, 6.902], [-6.293, 0.847, 6.907], [-6.296, 4.442, 6.933], [-1.251, 4.458, 6.927], [-3.772, 4.449, 6.954], [-5.028, 7.115, 6.959], [-3.771, 0.87, 6.962], [-7.557, 7.101, 6.938], [-5.037, 3.587, 6.966], [-1.235, 1.843, 8.064], [-0.007, 2.612, 8.055], [-6.319, 1.809, 8.101], [-2.477, 2.652, 8.116], [-5.031, 2.6, 8.147], [-3.767, 1.86, 8.148], [-5.048, 6.164, 8.189], [-2.519, 6.252, 8.197], [-3.754, 5.425, 8.182], [-6.278, 5.333, 8.214], [-1.286, 5.393, 8.227], [-7.518, 6.184, 8.251], [-6.511, 0.463, 9.754], [-2.391, 4.024, 9.745], [-1.814, 0.668, 10.028], [-7.134, 3.773, 10.045], [-4.438, 2.233, 10.199], [-4.503, 5.774, 10.682], [-1.962, 6.243, 12.316], [-5.216, 3.359, 12.446], [-3.8, 1.051, 12.48], [-6.704, 0.914, 12.629], [-2.31, 3.525, 12.588], [0.528, 5.334, 12.326], [-7.434, 3.257, 14.164], [-3.492, 6.583, 14.6], [-1.61, 1.225, 14.214], [-5.461, 4.9, 14.577], [-4.482, 2.204, 15.17], [-0.711, 5.784, 15.152], [-1.691, 3.034, 16.275], [-5.386, 6.675, 16.518], [-7.191, 1.398, 16.128], [-3.607, 4.785, 16.551], [-6.396, 4.013, 17.324], [-2.586, 7.55, 17.318], [-7.431, 6.837, 18.245], [-3.388, 3.012, 18.496], [-1.564, 4.86, 18.293], [-5.464, 1.433, 18.325], [-4.525, 5.833, 19.408], [-0.729, 2.235, 19.403], [-1.748, 6.7, 20.29], [-5.447, 3.203, 20.258], [-7.265, 5.063, 20.275], [-3.721, 1.298, 20.52]]}, "structure_relaxed_in_r2scan": {"lattice_angstrom": [[0.0, 7.121, 0.0], [-7.553, 0.0, 0.0], [-1.104, -0.596, 34.296]], "species": ["Y", "Y", "Pt", "Pt", "Pt", "Pt", "Y", "Pt", "Y", "Pt", "Pt", "C", "C", "C", "C", "C", "C", "C", "C", "C", "C", "C", "C", "C", "C", "C", "C", "C", "C", "C", "C", "C", "C", "C", "C", "C", "C", "C", "C", "C", "C", "C", "C", "C", "C", "C", "C", "C", "C", "C", "C", "C", "C", "C", "C", "C", "C", "C", "C", "C", "C", "C", "C", "C", "C", "C", "C", "C", "C", "C", "C", "C", "C", "C", "C", "C", "C", "C", "C", "C", "C", "C", "C", "C", "C", "C", "C", "C", "C", "C", "C", "C", "C", "C", "C", "C", "C", "C", "C", "C", "C", "C", "C", "C", "C", "C", "C", "C", "C", "C", "C", "C", "C", "C", "C", "C", "C", "C", "C", "C", "C", "C", "C", "C", "C", "C", "C", "C", "C", "C", "C", "C", "C", "C", "C", "C", "C", "C", "C", "C", "C", "C", "C", "C", "C", "C", "C", "C", "C", "C", "C", "C", "C", "C", "C", "C", "C", "C", "C", "C", "C", "C", "C", "C", "C", "C", "C", "C", "C", "C", "C", "C", "C", "C", "C", "C", "C", "C", "C", "Pt", "Pt", "Y", "Y", "Pt", "Y", "Pt", "Pt", "Pt", "Y", "Y", "Pt", "Pt", "Pt", "Pt", "Pt", "Y", "Y", "Pt", "Pt", "Pt", "Pt", "Y", "Y", "Pt", "Pt", "Pt", "Pt", "Y", "Y", "Pt", "Pt", "Pt", "Pt"], "cartesian_positions_angstrom": [[-1.576, 4.594, -12.698], [-5.436, 1.053, -12.568], [-6.273, 3.783, -12.096], [-2.3, 0.095, -11.816], [-4.288, 5.452, -11.981], [-0.599, 1.991, -11.849], [-3.406, 2.799, -10.202], [-4.486, 0.149, -10.118], [-7.119, 5.764, -10.06], [-2.568, 5.571, -9.762], [-6.383, 2.3, -9.771], [-1.297, 4.392, -8.226], [-7.516, 3.621, -8.21], [-5.067, 3.614, -8.19], [-3.727, 4.383, -8.189], [-6.291, 4.466, -8.168], [-2.508, -0.01, -8.119], [-2.506, 3.517, -8.124], [0.007, 0.082, -8.146], [-3.761, 0.826, -8.124], [-6.306, 0.939, -8.11], [-5.051, 0.105, -8.096], [-1.251, 0.75, -8.013], [-1.253, 1.805, -6.958], [-3.779, 5.327, -6.954], [-3.765, 1.805, -6.941], [-1.248, 5.324, -6.945], [0.001, 2.688, -6.954], [-5.038, 6.21, -6.958], [-5.027, 2.682, -6.941], [-6.292, 5.359, -6.938], [-2.506, 2.648, -6.913], [-7.55, 6.212, -6.926], [-2.511, 6.182, -6.911], [-6.296, 1.825, -6.906], [-3.779, 0.882, -5.674], [-1.258, 4.442, -5.669], [-0.003, 3.566, -5.676], [-5.035, -0.002, -5.673], [-3.777, 4.444, -5.672], [-5.038, 3.576, -5.673], [-6.301, 4.46, -5.669], [-2.516, 7.11, -5.662], [-2.517, 3.552, -5.657], [0.002, 7.13, -5.666], [-1.258, 0.878, -5.662], [-6.287, 0.903, -5.658], [-7.548, 2.672, -4.411], [-3.776, 1.778, -4.411], [-5.03, 2.675, -4.413], [-5.032, 6.229, -4.408], [-2.516, 2.667, -4.402], [-1.259, 5.342, -4.409], [-1.254, 1.782, -4.409], [-2.521, 6.228, -4.401], [0.002, 6.231, -4.407], [-6.289, 1.785, -4.4], [-3.776, 5.336, -4.412], [-6.292, 5.342, -4.406], [0.0, 0.0, -3.147], [-1.259, 4.451, -3.147], [0.0, 3.561, -3.147], [-1.259, 0.89, -3.147], [-5.036, 0.0, -3.147], [-6.294, 4.451, -3.147], [-5.036, 3.561, -3.147], [-6.294, 0.89, -3.147], [-2.518, 0.0, -3.147], [-3.777, 4.451, -3.147], [-2.518, 3.561, -3.147], [-3.777, 0.89, -3.147], [-6.294, 1.78, -1.888], [0.0, 6.231, -1.888], [-6.294, 5.341, -1.888], [0.0, 2.67, -1.888], [-3.777, 1.78, -1.888], [-5.036, 6.231, -1.888], [-3.777, 5.341, -1.888], [-5.036, 2.67, -1.888], [-1.259, 1.78, -1.888], [-2.518, 6.231, -1.888], [-1.259, 5.341, -1.888], [-2.518, 2.67, -1.888], [-5.036, 3.561, -0.629], [-6.294, 0.89, -0.629], [-5.036, 0.0, -0.629], [-6.294, 4.451, -0.629], [-2.518, 3.561, -0.629], [-3.777, 0.89, -0.629], [-2.518, 0.0, -0.629], [-3.777, 4.451, -0.629], [0.0, 3.561, -0.629], [-1.259, 0.89, -0.629], [0.0, 0.0, -0.629], [-1.259, 4.451, -0.629], [-3.777, 5.341, 0.629], [-5.036, 2.67, 0.629], [-3.777, 1.78, 0.629], [-5.036, 6.231, 0.629], [-1.259, 5.341, 0.629], [-2.518, 2.67, 0.629], [-1.259, 1.78, 0.629], [-2.518, 6.231, 0.629], [-6.294, 5.341, 0.629], [-7.553, 2.67, 0.629], [-6.294, 1.78, 0.629], [-7.553, 6.231, 0.629], [-2.518, 0.0, 1.888], [-3.777, 4.451, 1.888], [-2.518, 3.561, 1.888], [-3.777, 0.89, 1.888], [0.0, 0.0, 1.888], [-1.259, 4.451, 1.888], [0.0, 3.561, 1.888], [-1.259, 0.89, 1.888], [-5.036, 0.0, 1.888], [-6.294, 4.451, 1.888], [-5.036, 3.561, 1.888], [-6.294, 0.89, 1.888], [-1.259, 1.78, 3.147], [-2.518, 6.231, 3.147], [-1.259, 5.341, 3.147], [-2.518, 2.67, 3.147], [-6.294, 1.78, 3.147], [-7.553, 6.231, 3.147], [-6.294, 5.341, 3.147], [-7.553, 2.67, 3.147], [-3.777, 1.78, 3.147], [-5.036, 6.231, 3.147], [-3.777, 5.341, 3.147], [-5.036, 2.67, 3.147], [0.003, 3.563, 4.401], [-3.779, 0.894, 4.415], [-2.522, 0.002, 4.404], [-2.52, 3.563, 4.403], [-1.26, 0.886, 4.4], [-1.259, 4.45, 4.408], [-6.294, 0.889, 4.404], [-7.553, -0.002, 4.409], [-6.291, 4.451, 4.407], [-5.035, 0.002, 4.41], [-3.778, 4.453, 4.412], [-5.034, 3.562, 4.412], [-7.559, 2.668, 5.65], [-1.262, 1.782, 5.65], [-2.519, 6.237, 5.666], [-6.298, 1.778, 5.661], [-2.521, 2.673, 5.659], [-1.259, 5.35, 5.667], [-5.033, 6.226, 5.671], [-3.784, 1.786, 5.682], [-3.777, 5.349, 5.673], [-6.29, 5.338, 5.672], [-5.038, 2.669, 5.68], [0.001, 6.223, 5.671], [-2.52, 3.598, 6.909], [-2.514, 0.016, 6.927], [0.0, 3.584, 6.911], [-1.261, 0.868, 6.913], [-6.297, 0.852, 6.913], [-6.3, 4.438, 6.934], [-1.256, 4.464, 6.93], [-3.782, 4.448, 6.949], [-5.034, 7.124, 6.95], [-3.773, 0.866, 6.962], [-7.559, 7.108, 6.936], [-5.043, 3.585, 6.965], [-1.256, 1.856, 8.062], [-0.007, 2.597, 8.051], [-6.318, 1.78, 8.108], [-2.501, 2.672, 8.106], [-5.041, 2.594, 8.133], [-3.774, 1.852, 8.135], [-5.05, 6.15, 8.148], [-2.525, 6.246, 8.169], [-3.758, 5.421, 8.147], [-6.286, 5.327, 8.188], [-1.288, 5.389, 8.212], [-7.527, 6.183, 8.214], [-6.521, 0.435, 9.752], [-2.361, 4.036, 9.731], [-1.808, 0.673, 10.017], [-7.096, 3.739, 10.021], [-4.421, 2.237, 10.198], [-4.484, 5.768, 10.63], [-1.926, 6.266, 12.33], [-5.22, 3.346, 12.452], [-3.79, 1.042, 12.477], [-6.673, 0.873, 12.651], [-2.333, 3.553, 12.58], [0.518, 5.304, 12.314], [-7.45, 3.254, 14.151], [-3.496, 6.579, 14.622], [-1.622, 1.235, 14.214], [-5.459, 4.896, 14.585], [-4.472, 2.212, 15.16], [-0.709, 5.781, 15.146], [-1.7, 3.008, 16.281], [-5.369, 6.669, 16.557], [-7.162, 1.376, 16.064], [-3.616, 4.753, 16.582], [-6.405, 4.013, 17.336], [-2.571, 7.583, 17.346], [-7.431, 6.912, 18.28], [-3.319, 3.019, 18.582], [-1.503, 4.879, 18.249], [-5.46, 1.517, 18.279], [-4.548, 5.897, 19.456], [-0.708, 2.28, 19.507], [-1.802, 6.738, 20.272], [-5.449, 3.256, 20.25], [-7.282, 5.136, 20.315], [-3.803, 1.307, 20.597]]}}, {"contact_face": "(100)", "contact_strains_percent": [-1.2, -6.9], "area_angstrom2": 53.8, "formula": "C144Pt27Y12", "electron_barrier_eV": 4.02, "hole_barrier_eV": 1.28, "interface_energy_J_per_m2": 4.37, "rough_electron_barriers_at_the_semiconductors_upper_and_lower_faces_from_the_field_in_its_middle_eV": [4.1, 3.94], "k_mesh": [6, 4, 1], "largest_force_eV_per_angstrom": 0.317, "relaxation_settled": true, "thickest_mixed_layer_angstrom": 0.0, "contact_atoms": 39, "contact_atoms_over_3.6_angstrom_from_the_semiconductors": 28, "structure_from_the_learned_potential": {"lattice_angstrom": [[5.035, 0.0, 0.0], [0.0, 10.682, 0.0], [0.929, -2.72, 29.364]], "species": ["Y", "Y", "Pt", "Pt", "Pt", "Pt", "Y", "Y", "Pt", "Pt", "Pt", "Pt", "C", "C", "C", "C", "C", "C", "C", "C", "C", "C", "C", "C", "C", "C", "C", "C", "C", "C", "C", "C", "C", "C", "C", "C", "C", "C", "C", "C", "C", "C", "C", "C", "C", "C", "C", "C", "C", "C", "C", "C", "C", "C", "C", "C", "C", "C", "C", "C", "C", "C", "C", "C", "C", "C", "C", "C", "C", "C", "C", "C", "C", "C", "C", "C", "C", "C", "C", "C", "C", "C", "C", "C", "C", "C", "C", "C", "C", "C", "C", "C", "C", "C", "C", "C", "C", "C", "C", "C", "C", "C", "C", "C", "C", "C", "C", "C", "C", "C", "C", "C", "C", "C", "C", "C", "C", "C", "C", "C", "C", "C", "C", "C", "C", "C", "C", "C", "C", "C", "C", "C", "C", "C", "C", "C", "C", "C", "C", "C", "C", "C", "C", "C", "C", "C", "C", "C", "C", "C", "C", "C", "C", "C", "C", "C", "Pt", "Pt", "Y", "Pt", "Y", "Pt", "Pt", "Pt", "Pt", "Y", "Y", "Pt", "Pt", "Pt", "Pt", "Y", "Y", "Pt", "Pt", "Pt", "Pt", "Y", "Y", "Pt", "Pt", "Pt", "Pt"], "cartesian_positions_angstrom": [[1.927, 5.78, -11.582], [1.932, 0.452, -11.36], [4.399, 7.124, -10.857], [4.462, 4.465, -10.874], [4.411, 1.798, -10.695], [4.42, 9.785, -10.657], [2.31, 8.401, -8.973], [1.466, 3.179, -8.971], [0.624, 5.92, -8.829], [3.187, 5.663, -8.836], [3.179, 0.53, -8.591], [0.61, 0.381, -8.574], [3.794, 8.994, -6.947], [5.028, 2.594, -6.941], [0.051, 9.763, -6.898], [1.301, 8.982, -6.904], [2.482, 2.598, -6.911], [3.734, 1.824, -6.89], [1.218, 1.776, -6.863], [2.566, 9.801, -6.861], [1.251, 5.403, -6.818], [2.539, 6.153, -6.815], [0.016, 6.166, -6.795], [3.779, 5.398, -6.796], [3.791, 8.046, -5.704], [0.011, 7.189, -5.692], [5.025, 3.526, -5.694], [2.53, 7.188, -5.693], [3.771, 4.377, -5.69], [1.243, 4.385, -5.686], [1.278, 8.039, -5.686], [2.498, 3.533, -5.687], [0.001, 0.022, -5.655], [2.529, 0.035, -5.643], [3.779, 0.877, -5.651], [1.253, 0.862, -5.642], [2.519, 6.237, -4.416], [3.776, 5.337, -4.412], [0.001, 6.243, -4.411], [1.255, 5.342, -4.418], [3.784, 8.908, -4.403], [-0.004, 2.658, -4.402], [2.522, 9.793, -4.395], [1.265, 8.908, -4.403], [2.515, 2.659, -4.4], [1.256, 1.776, -4.391], [3.778, 1.778, -4.395], [0.003, 9.793, -4.4], [0.0, 7.121, -3.147], [3.777, 4.451, -3.147], [0.0, 0.0, -3.147], [3.777, 8.011, -3.147], [0.0, 3.561, -3.147], [3.777, 0.89, -3.147], [2.518, 7.121, -3.147], [1.259, 4.451, -3.147], [2.518, 0.0, -3.147], [1.259, 8.011, -3.147], [2.518, 3.561, -3.147], [1.259, 0.89, -3.147], [1.259, 8.902, -1.888], [0.0, 6.231, -1.888], [1.259, 1.78, -1.888], [0.0, 9.792, -1.888], [1.259, 5.341, -1.888], [0.0, 2.67, -1.888], [3.777, 8.902, -1.888], [2.518, 6.231, -1.888], [3.777, 1.78, -1.888], [2.518, 9.792, -1.888], [3.777, 5.341, -1.888], [2.518, 2.67, -1.888], [2.518, 0.0, -0.629], [1.259, 8.011, -0.629], [2.518, 3.561, -0.629], [1.259, 0.89, -0.629], [2.518, 7.121, -0.629], [1.259, 4.451, -0.629], [0.0, 0.0, -0.629], [3.777, 8.011, -0.629], [0.0, 3.561, -0.629], [3.777, 0.89, -0.629], [0.0, 7.121, -0.629], [3.777, 4.451, -0.629], [3.777, 1.78, 0.629], [2.518, 9.792, 0.629], [3.777, 5.341, 0.629], [2.518, 2.67, 0.629], [3.777, 8.902, 0.629], [2.518, 6.231, 0.629], [1.259, 1.78, 0.629], [0.0, 9.792, 0.629], [1.259, 5.341, 0.629], [0.0, 2.67, 0.629], [1.259, 8.902, 0.629], [0.0, 6.231, 0.629], [0.0, 3.561, 1.888], [3.777, 0.89, 1.888], [0.0, 7.121, 1.888], [3.777, 4.451, 1.888], [0.0, 0.0, 1.888], [3.777, 8.011, 1.888], [2.518, 3.561, 1.888], [1.259, 0.89, 1.888], [2.518, 7.121, 1.888], [1.259, 4.451, 1.888], [2.518, 0.0, 1.888], [1.259, 8.011, 1.888], [1.259, 5.341, 3.147], [0.0, 2.67, 3.147], [1.259, 8.902, 3.147], [0.0, 6.231, 3.147], [1.259, 1.78, 3.147], [0.0, 9.792, 3.147], [3.777, 5.341, 3.147], [2.518, 2.67, 3.147], [3.777, 8.902, 3.147], [2.518, 6.231, 3.147], [3.777, 1.78, 3.147], [2.518, 9.792, 3.147], [3.773, 4.45, 4.39], [2.519, 3.562, 4.39], [1.253, 4.444, 4.4], [-0.004, 3.566, 4.402], [2.508, 7.122, 4.401], [-0.004, 7.127, 4.406], [3.764, 8.015, 4.409], [1.256, 0.899, 4.409], [3.782, 0.894, 4.409], [-0.002, -0.003, 4.41], [1.253, 8.015, 4.414], [2.513, -0.003, 4.429], [3.776, 5.354, 5.643], [2.505, 6.196, 5.654], [-0.007, 6.207, 5.659], [3.795, 1.807, 5.67], [1.267, 1.85, 5.662], [1.255, 5.343, 5.662], [2.538, 2.684, 5.667], [0.012, 2.688, 5.675], [3.749, 8.89, 5.704], [2.501, 9.749, 5.728], [1.24, 8.886, 5.72], [5.019, 9.739, 5.719], [1.267, 0.85, 6.78], [0.005, 0.123, 6.806], [2.456, 7.116, 6.869], [3.816, 4.431, 6.878], [2.509, 0.086, 6.893], [2.553, 3.612, 6.895], [3.792, 0.863, 6.912], [1.306, 4.389, 6.906], [4.969, 7.139, 6.904], [0.021, 3.608, 6.911], [3.722, 7.94, 6.932], [1.224, 7.912, 6.951], [4.29, 5.762, 8.502], [1.728, 5.66, 8.629], [3.664, 2.587, 8.752], [1.382, 0.361, 8.782], [2.662, 8.492, 9.013], [0.303, 4.34, 10.629], [0.237, 9.721, 10.731], [0.403, 7.056, 10.626], [0.428, 1.665, 10.871], [2.854, 5.583, 11.278], [2.863, 0.361, 11.508], [1.414, 3.237, 12.851], [1.262, 8.465, 12.873], [3.931, 3.033, 12.574], [3.771, 8.232, 12.37], [0.282, 5.837, 13.562], [0.328, 0.465, 13.693], [2.868, 4.514, 14.679], [2.906, 9.839, 14.491], [2.797, 1.834, 14.74], [2.803, 7.182, 14.695], [0.331, 3.187, 15.652], [0.363, 8.458, 15.74], [4.286, 0.412, 16.474], [4.334, 5.865, 16.469], [1.777, 0.267, 16.754], [1.824, 5.816, 16.868]]}, "structure_relaxed_in_r2scan": {"lattice_angstrom": [[5.035, 0.0, 0.0], [0.0, 10.682, 0.0], [0.894, -2.708, 29.443]], "species": ["Y", "Y", "Pt", "Pt", "Pt", "Pt", "Y", "Y", "Pt", "Pt", "Pt", "Pt", "C", "C", "C", "C", "C", "C", "C", "C", "C", "C", "C", "C", "C", "C", "C", "C", "C", "C", "C", "C", "C", "C", "C", "C", "C", "C", "C", "C", "C", "C", "C", "C", "C", "C", "C", "C", "C", "C", "C", "C", "C", "C", "C", "C", "C", "C", "C", "C", "C", "C", "C", "C", "C", "C", "C", "C", "C", "C", "C", "C", "C", "C", "C", "C", "C", "C", "C", "C", "C", "C", "C", "C", "C", "C", "C", "C", "C", "C", "C", "C", "C", "C", "C", "C", "C", "C", "C", "C", "C", "C", "C", "C", "C", "C", "C", "C", "C", "C", "C", "C", "C", "C", "C", "C", "C", "C", "C", "C", "C", "C", "C", "C", "C", "C", "C", "C", "C", "C", "C", "C", "C", "C", "C", "C", "C", "C", "C", "C", "C", "C", "C", "C", "C", "C", "C", "C", "C", "C", "C", "C", "C", "C", "C", "C", "Pt", "Pt", "Y", "Pt", "Y", "Pt", "Pt", "Pt", "Pt", "Y", "Y", "Pt", "Pt", "Pt", "Pt", "Y", "Y", "Pt", "Pt", "Pt", "Pt", "Y", "Y", "Pt", "Pt", "Pt", "Pt"], "cartesian_positions_angstrom": [[1.924, 5.768, -11.543], [1.916, 0.436, -11.377], [4.409, 7.119, -10.899], [4.456, 4.43, -10.906], [4.371, 1.778, -10.769], [4.436, 9.764, -10.698], [1.737, 8.43, -9.094], [2.14, 3.141, -9.102], [0.633, 5.637, -8.836], [3.19, 5.911, -8.839], [3.212, 0.331, -8.622], [0.649, 0.604, -8.66], [3.827, 9.016, -6.828], [4.988, 2.544, -6.837], [0.061, 9.757, -6.897], [1.301, 8.962, -6.875], [2.483, 2.617, -6.871], [3.713, 1.798, -6.905], [1.205, 1.791, -6.898], [2.584, 9.79, -6.888], [1.258, 5.398, -6.813], [2.535, 6.172, -6.813], [0.013, 6.161, -6.789], [3.776, 5.404, -6.787], [3.806, 8.016, -5.695], [0.026, 7.171, -5.69], [5.018, 3.543, -5.702], [2.538, 7.165, -5.684], [3.762, 4.39, -5.69], [1.25, 4.399, -5.687], [1.29, 8.032, -5.679], [2.496, 3.533, -5.674], [0.004, 0.015, -5.665], [2.523, 0.023, -5.66], [3.778, 0.87, -5.662], [1.255, 0.868, -5.668], [2.521, 6.227, -4.413], [3.775, 5.332, -4.419], [-0.001, 6.233, -4.414], [1.251, 5.338, -4.416], [3.776, 8.91, -4.406], [-0.002, 2.659, -4.405], [2.521, 9.795, -4.401], [1.267, 8.905, -4.405], [2.512, 2.664, -4.399], [1.254, 1.776, -4.405], [3.776, 1.78, -4.405], [0.002, 9.786, -4.402], [0.0, 7.121, -3.147], [3.777, 4.451, -3.147], [0.0, 0.0, -3.147], [3.777, 8.011, -3.147], [0.0, 3.561, -3.147], [3.777, 0.89, -3.147], [2.518, 7.121, -3.147], [1.259, 4.451, -3.147], [2.518, 0.0, -3.147], [1.259, 8.011, -3.147], [2.518, 3.561, -3.147], [1.259, 0.89, -3.147], [1.259, 8.902, -1.888], [0.0, 6.231, -1.888], [1.259, 1.78, -1.888], [0.0, 9.792, -1.888], [1.259, 5.341, -1.888], [0.0, 2.67, -1.888], [3.777, 8.902, -1.888], [2.518, 6.231, -1.888], [3.777, 1.78, -1.888], [2.518, 9.792, -1.888], [3.777, 5.341, -1.888], [2.518, 2.67, -1.888], [2.518, 0.0, -0.629], [1.259, 8.011, -0.629], [2.518, 3.561, -0.629], [1.259, 0.89, -0.629], [2.518, 7.121, -0.629], [1.259, 4.451, -0.629], [0.0, 0.0, -0.629], [3.777, 8.011, -0.629], [0.0, 3.561, -0.629], [3.777, 0.89, -0.629], [0.0, 7.121, -0.629], [3.777, 4.451, -0.629], [3.777, 1.78, 0.629], [2.518, 9.792, 0.629], [3.777, 5.341, 0.629], [2.518, 2.67, 0.629], [3.777, 8.902, 0.629], [2.518, 6.231, 0.629], [1.259, 1.78, 0.629], [0.0, 9.792, 0.629], [1.259, 5.341, 0.629], [0.0, 2.67, 0.629], [1.259, 8.902, 0.629], [0.0, 6.231, 0.629], [0.0, 3.561, 1.888], [3.777, 0.89, 1.888], [0.0, 7.121, 1.888], [3.777, 4.451, 1.888], [0.0, 0.0, 1.888], [3.777, 8.011, 1.888], [2.518, 3.561, 1.888], [1.259, 0.89, 1.888], [2.518, 7.121, 1.888], [1.259, 4.451, 1.888], [2.518, 0.0, 1.888], [1.259, 8.011, 1.888], [1.259, 5.341, 3.147], [0.0, 2.67, 3.147], [1.259, 8.902, 3.147], [0.0, 6.231, 3.147], [1.259, 1.78, 3.147], [0.0, 9.792, 3.147], [3.777, 5.341, 3.147], [2.518, 2.67, 3.147], [3.777, 8.902, 3.147], [2.518, 6.231, 3.147], [3.777, 1.78, 3.147], [2.518, 9.792, 3.147], [3.778, 4.447, 4.392], [2.522, 3.568, 4.393], [1.257, 4.446, 4.398], [0.002, 3.567, 4.396], [2.518, 7.121, 4.404], [-0.002, 7.123, 4.41], [3.773, 8.01, 4.414], [1.262, 0.895, 4.411], [3.78, 0.888, 4.414], [-0.0, 0.0, 4.415], [1.256, 8.003, 4.411], [2.515, -0.003, 4.421], [3.777, 5.352, 5.645], [2.51, 6.199, 5.652], [-0.002, 6.203, 5.666], [3.791, 1.811, 5.664], [1.275, 1.852, 5.667], [1.26, 5.342, 5.657], [2.54, 2.691, 5.663], [0.012, 2.689, 5.672], [3.759, 8.886, 5.703], [2.505, 9.75, 5.708], [1.245, 8.888, 5.707], [5.026, 9.743, 5.716], [1.271, 0.859, 6.77], [0.0, 0.11, 6.781], [2.462, 7.1, 6.874], [3.815, 4.44, 6.881], [2.513, 0.076, 6.856], [2.545, 3.618, 6.865], [3.792, 0.858, 6.881], [1.305, 4.414, 6.91], [4.991, 7.142, 6.887], [0.03, 3.63, 6.88], [3.745, 7.934, 6.908], [1.227, 7.908, 6.883], [4.188, 5.68, 8.571], [1.636, 5.764, 8.594], [3.668, 2.578, 8.698], [1.319, 0.342, 8.765], [2.748, 8.52, 9.0], [0.303, 4.33, 10.629], [0.211, 9.677, 10.711], [0.372, 7.045, 10.654], [0.371, 1.648, 10.865], [2.831, 5.566, 11.234], [2.84, 0.374, 11.518], [1.37, 3.229, 12.86], [1.166, 8.485, 12.916], [3.891, 3.041, 12.576], [3.673, 8.21, 12.352], [0.248, 5.854, 13.573], [0.308, 0.501, 13.718], [2.843, 4.569, 14.645], [2.889, 9.89, 14.445], [2.746, 1.888, 14.778], [2.771, 7.249, 14.749], [0.296, 3.204, 15.717], [0.319, 8.481, 15.794], [4.232, 0.457, 16.486], [4.295, 5.874, 16.501], [1.732, 0.251, 16.771], [1.792, 5.806, 16.87]]}}], "notes_on_the_results": {"notes": ["the search could add or remove atoms at the chemical potentials given, as if from a reservoir, and the interface energy includes what that gained; had the two crystals been their only source, with pure elements left over, the same cells would give 4.53 J/m², or less if those elements reacted in turn"]}, "run_times": ["structure search with the learned potential PET-MAD, 3 runs (125 to 213 atoms): 794 to 1,049 s each on 16 vCPUs (AMD EPYC).", "r²SCAN relaxation in our DFT code, 2 runs (183 to 213 atoms): 407 to 444 s each on 16 vCPUs (AMD EPYC).", "r²SCAN single point in our DFT code (213 atoms): 504 s on 16 vCPUs (AMD EPYC).", "r²SCAN single point in our DFT code (183 atoms): 138 s on 16 vCPUs (AMD EPYC)."]}